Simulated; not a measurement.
{"material": "amorphous SiO₂/largely crystalline HfO₂ with an oxide layer of 75% Mg and 25% W", "family": "dipole layers between amorphous silica and largely crystalline hafnia", "design": {"dopant": "Mg", "codopant": "W", "share": 25}, "added_cations_1e14_per_cm2": {"Mg": 5.44, "W": 1.81}, "method": "Learned potentials made this structure. NEP89 quenched the two films, and PET-MAD relaxed them, and then, with every mass set to 25 u, melted the middle of the stack at 5000 K, held it at 3200 K for 4.5 ps, cooled it to 1400 K in 9 ps and then to 100 K, and relaxed it. r²SCAN at 500 eV (PAW, Γ point, dipole correction) then relaxed it for up to 12 steps, towards 0.12 eV/Å. Atoms tagged 0 stayed where the potentials put them, and those tagged 2 moved as one body. The undoped stacks' and crystalline oxides' values were calculated beforehand in the DFT code, with the same PAW files. A threshold shift is the vacuum step of a blank, which is the same stack with a layer of HfO₂, less this stack's.", "check_against_measurements": "This method missed its check: for six elements, differences between mean shifts were 0.32 V off, where 0.25 was allowed and predicting no change gives 0.44. That supports a large change's direction, and not its size. The other quantities are unchecked. No measured shift was compared for W.", "limits": "There is no silicon channel, gate metal or fixed charge, and the layer was put at the interface by hand. The potentials have no explicit long-range electrostatics. PET-MAD's energies favour large dipoles more than r²SCAN's do, so it probably exaggerates differences between layers. The slab's free faces can set its gap. The melt's height is fixed by an assumed volume for each oxide, which the added thickness mostly repeats.", "note": "This is one small glass. Its step scatters from glass to glass by 0.6 to 1.2 V, depending on the layer, so only the mean of many is a prediction. A state's shares are as the DFT code divides it among the atoms, and another division would give other shares.", "zero_of_the_shifts": "The blank only adds HfO₂ to HfO₂, which should shift nothing, yet its vacuum step lies 0.26 ± 0.05 V from that of the stack with no layer, for an unknown cause. So the zero of these shifts is unsure by about that much, and those from the blank were mostly more negative than the measured ones. This layer's mean shift is negative from the blank and positive from the stack with no layer, so the calculation doesn't show which way it moves a threshold.", "threshold_shift_of_all_cells_V": {"mean": -0.252, "standard_error": 0.067, "cells": 127, "mean_from_the_stack_with_no_layer": 0.016}, "r2SCAN": {"vacuum_step_hafnia_less_silica_eV": -1.656, "slab_gap_eV": 3.009, "highest_filled_state_shares": {"Si": 0.02, "O": 0.95, "Hf": 0.02, "Mg": 0.01, "W": 0.0}, "lowest_empty_state_shares": {"Si": 0.02, "O": 0.39, "Hf": 0.02, "Mg": 0.0, "W": 0.57}, "threshold_shift_V": -0.276, "largest_force_left_eV_per_angstrom": 0.102, "dopants": {"Mg": {"effective_coordination_number": 4.25, "oxygen_bond_angstrom": 2.007, "share_of_its_oxygens_on_Si": 0.29, "share_of_its_oxygens_on_Hf": 0.71}, "W": {"effective_coordination_number": 4.51, "oxygen_bond_angstrom": 1.83, "share_of_its_oxygens_on_Si": 0.2, "share_of_its_oxygens_on_Hf": 0.6}}, "Si_O_Si_bridges": 43, "oxygens_on_one_Si": 10, "O_O_bonds": 0}, "structure_from_the_learned_potentials": {"cell_angstrom": [10.5, 10.5, 29.0], "elements": "Si O O O O Si Si O O O Si O Si O O Si Si O Si Si O O O O O O O Si O O Si O O O O O O O Si O Si Si O O Si O Si O O O O Si O O O O Si O O O Si O O Si O O Si O O Si Si Si O Hf Hf O O O O O O O O Hf O Hf O O O O O Hf O Hf O Hf O O O O O Hf Hf O O Hf Hf O O O O O Hf Hf O O O O Hf Hf O O O O Hf Hf O O O O Hf Hf O O Hf Hf O Hf Hf O O O Hf O Mg O O W Mg O Mg O O O O O O Mg O Mg W O Mg O", "tags": "00000101101101110010101010110010110000110110010101101101111000011010010022122212111111222121212112212111221211122211112212211211122222211221221111111111111111111111", "positions_angstrom": [[2.89, 8.423, 5.984], [7.888, 6.806, 6.332], [8.286, 2.009, 7.311], [9.665, 8.575, 5.836], [4.387, 8.602, 5.409], [8.832, 3.505, 14.236], [6.776, 9.222, 8.866], [4.209, 3.812, 9.812], [10.112, 3.277, 13.092], [8.072, 8.752, 8.002], [2.191, 0.989, 11.697], [0.462, 8.659, 12.138], [1.938, 3.24, 7.051], [6.972, 0.015, 9.79], [8.209, 8.331, 11.912], [9.037, 5.81, 10.103], [1.843, 8.073, 8.525], [3.144, 2.26, 6.572], [9.655, 8.49, 11.199], [1.388, 6.0, 6.526], [5.987, 2.192, 10.761], [4.971, 0.527, 5.819], [1.598, 8.219, 16.061], [1.742, 9.541, 5.627], [7.601, 6.002, 10.854], [8.966, 5.626, 8.521], [9.891, 7.173, 10.303], [8.914, 6.482, 15.224], [0.643, 9.047, 7.984], [0.4, 2.81, 6.747], [9.902, 0.875, 10.317], [2.182, 4.626, 6.288], [2.651, 7.716, 12.843], [9.349, 4.871, 15.01], [7.006, 9.18, 5.574], [5.868, 2.868, 6.263], [1.496, 6.551, 8.057], [10.315, 5.756, 6.228], [2.035, 8.555, 11.646], [6.343, 8.075, 9.963], [8.16, 8.385, 6.408], [7.089, 1.031, 11.073], [8.605, 1.649, 10.86], [10.125, 0.452, 6.356], [8.85, 5.644, 6.897], [2.928, 1.75, 10.494], [0.329, 9.528, 6.446], [2.117, 8.057, 10.104], [4.987, 1.571, 8.323], [0.576, 1.125, 11.441], [0.814, 5.579, 12.858], [9.874, 1.693, 7.328], [2.4, 1.5, 13.228], [5.916, 7.282, 12.555], [2.157, 7.042, 5.549], [5.265, 6.424, 16.462], [6.976, 7.434, 11.312], [9.796, 4.582, 10.822], [2.733, 9.996, 11.619], [5.635, 9.435, 7.739], [4.702, 1.822, 6.73], [6.578, 3.609, 8.625], [3.113, 8.473, 7.601], [0.377, 4.333, 11.996], [9.632, 9.792, 10.267], [1.97, 3.516, 8.636], [2.686, 3.297, 10.053], [10.328, 1.296, 8.813], [8.047, 4.34, 6.433], [5.413, 2.782, 9.391], [7.188, 3.207, 7.155], [5.518, 9.542, 6.126], [3.55, 2.143, 21.764], [0.049, 0.672, 23.157], [3.72, 5.053, 16.112], [7.045, 2.142, 21.768], [5.294, 4.63, 23.533], [5.3, 7.071, 23.584], [5.427, 8.72, 19.957], [5.301, 9.879, 23.53], [7.375, 6.456, 18.852], [8.775, 3.806, 19.985], [8.786, 8.925, 19.841], [1.356, 6.932, 14.174], [9.92, 7.342, 14.321], [3.546, 9.954, 19.473], [0.046, 4.67, 21.576], [0.044, 7.394, 21.771], [0.054, 9.922, 21.572], [6.785, 8.898, 17.714], [1.802, 9.877, 23.527], [3.648, 4.348, 19.34], [3.547, 4.671, 21.578], [1.783, 7.486, 18.164], [0.047, 2.145, 21.77], [6.943, 4.639, 19.452], [5.066, 5.776, 19.444], [3.547, 7.392, 21.774], [8.795, 4.63, 23.532], [2.572, 0.284, 16.376], [7.052, 7.39, 21.765], [0.073, 4.524, 19.438], [5.56, 7.378, 18.31], [5.188, 1.144, 15.333], [1.801, 1.818, 23.58], [3.55, 0.672, 23.155], [3.295, 1.907, 15.031], [8.793, 7.074, 23.591], [5.514, 8.746, 14.976], [7.156, 0.875, 17.393], [5.341, 3.294, 19.903], [3.553, 9.916, 21.573], [7.048, 5.924, 23.16], [8.796, 3.26, 22.059], [4.078, 3.51, 17.508], [3.663, 8.449, 18.057], [2.778, 5.71, 18.04], [1.87, 0.519, 19.354], [7.046, 0.674, 23.159], [8.797, 8.51, 22.056], [5.132, 0.606, 18.987], [1.795, 4.626, 23.532], [8.801, 9.883, 23.524], [9.034, 6.864, 16.71], [8.76, 2.132, 17.5], [1.797, 8.508, 22.056], [8.824, 0.998, 19.321], [1.808, 3.629, 19.909], [1.744, 3.834, 11.261], [5.295, 1.823, 23.586], [5.296, 3.262, 22.058], [5.3, 8.508, 22.057], [1.791, 7.069, 23.586], [7.048, 9.92, 21.575], [0.043, 5.922, 23.162], [7.049, 10.172, 19.268], [1.863, 8.48, 19.931], [1.798, 3.26, 22.056], [3.544, 5.922, 23.163], [0.189, 6.398, 18.925], [8.795, 1.823, 23.586], [7.048, 4.668, 21.577], [10.49, 10.311, 19.444], [7.214, 3.453, 17.832], [6.295, 1.872, 13.858], [10.202, 3.62, 17.717], [6.814, 0.569, 12.558], [0.97, 10.014, 16.337], [0.432, 1.728, 14.099], [9.202, 2.343, 15.344], [5.594, 2.236, 17.907], [0.226, 8.936, 17.911], [1.805, 5.54, 15.574], [4.142, 3.63, 14.8], [4.09, 6.245, 14.33], [7.369, 3.44, 13.716], [0.312, 10.34, 14.748], [0.49, 4.132, 16.034], [1.526, 2.641, 15.47], [8.993, 7.508, 18.448], [5.645, 7.109, 14.408], [10.422, 0.727, 17.319], [6.087, 10.168, 16.26], [7.347, 6.48, 14.675]]}, "structure_after_r2SCAN": {"cell_angstrom": [10.5, 10.5, 29.0], "elements": "Si O O O O Si Si O O O Si O Si O O Si Si O Si Si O O O O O O O Si O O Si O O O O O O O Si O Si Si O O Si O Si O O O O Si O O O O Si O O O Si O O Si O O Si O O Si Si Si O Hf Hf O O O O O O O O Hf O Hf O O O O O Hf O Hf O Hf O O O O O Hf Hf O O Hf Hf O O O O O Hf Hf O O O O Hf Hf O O O O Hf Hf O O O O Hf Hf O O Hf Hf O Hf Hf O O O Hf O Mg O O W Mg O Mg O O O O O O Mg O Mg W O Mg O", "tags": "00000101101101110010101010110010110000110110010101101101111000011010010022122212111111222121212112212111221211122211112212211211122222211221221111111111111111111111", "positions_angstrom": [[2.89, 8.423, 5.984], [7.888, 6.806, 6.332], [8.286, 2.009, 7.311], [9.665, 8.575, 5.836], [4.387, 8.602, 5.409], [9.011, 3.43, 14.063], [6.776, 9.222, 8.866], [4.259, 3.814, 9.79], [10.283, 3.203, 12.937], [8.072, 8.752, 8.002], [2.312, 0.922, 11.563], [0.59, 8.661, 12.081], [1.938, 3.24, 7.051], [6.969, -0.012, 9.834], [8.3, 8.315, 11.87], [9.136, 5.778, 10.086], [1.843, 8.073, 8.525], [3.144, 2.26, 6.572], [9.759, 8.46, 11.177], [1.388, 6.0, 6.526], [6.04, 2.197, 10.755], [4.971, 0.527, 5.819], [1.9, 8.098, 15.825], [1.742, 9.541, 5.627], [7.724, 5.959, 10.87], [8.966, 5.626, 8.521], [9.998, 7.131, 10.304], [9.134, 6.407, 15.041], [0.643, 9.047, 7.984], [0.4, 2.81, 6.747], [9.946, 0.83, 10.314], [2.182, 4.626, 6.288], [2.828, 7.715, 12.752], [9.555, 4.815, 14.758], [7.006, 9.18, 5.574], [5.868, 2.868, 6.263], [1.496, 6.551, 8.057], [10.315, 5.756, 6.228], [2.152, 8.531, 11.576], [6.414, 8.022, 9.924], [8.16, 8.385, 6.408], [7.102, 1.01, 11.118], [8.654, 1.555, 10.934], [10.125, 0.452, 6.356], [8.85, 5.644, 6.897], [2.996, 1.695, 10.34], [0.329, 9.528, 6.446], [2.175, 7.965, 10.073], [4.987, 1.571, 8.323], [0.682, 1.061, 11.386], [0.914, 5.573, 12.704], [9.874, 1.693, 7.328], [2.593, 1.388, 13.091], [6.007, 7.234, 12.46], [2.157, 7.042, 5.549], [5.539, 6.204, 16.2], [7.083, 7.4, 11.255], [9.931, 4.518, 10.702], [2.879, 9.946, 11.442], [5.635, 9.435, 7.739], [4.702, 1.822, 6.73], [6.578, 3.609, 8.625], [3.113, 8.473, 7.601], [0.502, 4.295, 11.884], [9.707, 9.748, 10.228], [1.97, 3.516, 8.636], [2.759, 3.262, 9.997], [10.328, 1.296, 8.813], [8.047, 4.34, 6.433], [5.444, 2.763, 9.388], [7.188, 3.207, 7.155], [5.518, 9.542, 6.126], [3.885, 1.998, 21.459], [0.384, 0.527, 22.852], [3.957, 4.864, 15.808], [7.38, 1.997, 21.464], [5.63, 4.485, 23.229], [5.636, 6.926, 23.28], [5.753, 8.568, 19.658], [5.636, 9.734, 23.225], [7.682, 6.312, 18.625], [9.096, 3.62, 19.647], [9.118, 8.781, 19.563], [1.563, 6.866, 14.031], [10.135, 7.335, 14.206], [3.869, 9.805, 19.16], [0.382, 4.525, 21.272], [0.379, 7.248, 21.467], [0.39, 9.776, 21.268], [7.108, 8.73, 17.418], [2.137, 9.731, 23.223], [3.969, 4.156, 19.027], [3.882, 4.526, 21.274], [2.11, 7.327, 17.878], [0.382, 2.0, 21.466], [7.241, 4.47, 19.15], [5.38, 5.595, 19.122], [3.883, 7.246, 21.47], [9.13, 4.485, 23.228], [2.814, 0.146, 16.149], [7.387, 7.244, 21.461], [0.412, 4.38, 19.158], [5.882, 7.228, 18.054], [5.419, 1.148, 15.42], [2.137, 1.673, 23.276], [3.885, 0.527, 22.85], [3.484, 1.767, 14.895], [9.129, 6.929, 23.287], [5.57, 8.652, 14.854], [7.556, 0.688, 17.115], [5.655, 3.14, 19.612], [3.889, 9.771, 21.269], [7.383, 5.778, 22.856], [9.131, 3.115, 21.754], [4.309, 3.308, 17.181], [3.992, 8.283, 17.762], [3.101, 5.554, 17.754], [2.187, 0.356, 19.064], [7.382, 0.529, 22.855], [9.132, 8.365, 21.752], [5.455, 0.441, 18.636], [2.13, 4.481, 23.228], [9.137, 9.738, 23.22], [9.36, 6.596, 16.555], [9.055, 2.037, 17.325], [2.132, 8.362, 21.752], [9.133, 0.859, 19.104], [2.134, 3.469, 19.618], [1.886, 3.757, 11.252], [5.63, 1.678, 23.282], [5.632, 3.117, 21.754], [5.636, 8.363, 21.753], [2.126, 6.923, 23.282], [7.383, 9.774, 21.271], [0.378, 5.777, 22.858], [7.371, 10.031, 18.96], [2.208, 8.328, 19.633], [2.134, 3.115, 21.752], [3.88, 5.776, 22.859], [0.541, 6.255, 18.69], [9.131, 1.678, 23.281], [7.384, 4.522, 21.273], [10.798, 10.17, 19.181], [7.466, 3.305, 17.501], [6.234, 2.12, 13.802], [10.53, 3.486, 17.453], [6.759, 0.643, 12.621], [1.21, 9.876, 16.099], [0.619, 1.651, 13.933], [9.44, 2.275, 15.15], [5.865, 2.013, 17.368], [0.516, 8.786, 17.648], [2.042, 5.424, 15.361], [4.479, 3.422, 14.474], [4.26, 6.111, 14.12], [7.54, 3.468, 13.578], [0.537, 10.241, 14.524], [0.684, 4.089, 15.778], [1.787, 2.609, 15.28], [9.327, 7.334, 18.24], [5.802, 7.017, 14.304], [10.711, 0.598, 17.084], [6.418, 10.044, 15.987], [7.579, 6.554, 14.513]]}, "run_times": ["melt and quench of 2 cells with the learned potential PET-MAD, 64 runs (164 atoms): 1,999 to 5,488 s each on 4 vCPUs (AMD EPYC, Intel Xeon).", "r²SCAN relaxation, 128 runs (164 atoms): 104 to 896 s each on 16 vCPUs (AMD EPYC, Intel Xeon).", "HSE06 single point, 4 runs (164 atoms): 408 to 715 s each on 16 vCPUs (AMD EPYC, Intel Xeon)."]}